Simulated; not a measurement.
{"formula": "La2Mg4RuCu", "space_group": "Amm2", "property": "relaxed structure and formation energy", "method": {"name": "r²SCAN", "program": "dft", "known_error": "On alloys and other crystals with few anions or none in our tests, it missed measured formation enthalpies by 0.05 eV per atom and volumes by 1.5% on average. Its competing phases and elements may have used any of our builds. Put on one zero, their energies agreed within 0.13 meV per atom in nine of ten, but about one magnetic run in fifty ended in another state."}, "notes": ["The hull is built from a list of measured and predicted phases of these elements, in the same method. Most of those were relaxed by a learned potential and then loosely by DFT, which in a few left the potential's cell as it was.", "In our tests the cohesive energies of 22 transition metals missed by 0.4 eV per atom on average, and a compound carries its elements' errors in proportion.", "The states at the Fermi level are averaged over about 0.1 eV.", "A label such as La1 counts that element's sites, in the structure's order.", "Our list of phases has no other structure of this formula, so none was compared."], "caution": "Some of these results are doubtful; see the notes after them.", "structure": {"cell": {"a": 8.088, "b": 4.509, "c": 10.247}, "sites": [["La", "2a", 0, 0, 0], ["La", "2b", 0.5, 0, 0.1005], ["Mg", "4c", 0.1957, 0, 0.7007], ["Mg", "4c", 0.3008, 0, 0.385], ["Ru", "2a", 0, 0, 0.2327], ["Cu", "2b", 0.5, 0, 0.815]], "relaxed_in": "r²SCAN", "before_relaxation": {"source": "a calculated one from the Open Quantum Materials Database", "space_group": "Amm2", "cell": {"a": 8.415, "b": 4.252, "c": 10.288}, "sites": [["La", "2a", 0, 0, 0], ["La", "2b", 0.5, 0, 0.1229], ["Mg", "4c", 0.1933, 0, 0.7149], ["Mg", "4c", 0.3012, 0, 0.4088], ["Ru", "2a", 0, 0, 0.2836], ["Cu", "2b", 0.5, 0, 0.8329]]}}, "values": {"formation_energy_eV_per_atom": -0.188, "energy_above_hull_meV_per_atom": 4, "cohesive_energy_eV_per_atom": 3.3, "band_gap_eV": 0.0, "states_at_fermi_level_per_eV_per_atom": 0.72, "unenhanced_sommerfeld_coefficient_mJ_per_K2_per_mol_of_atoms": 1.7, "density_g_per_cm3": 4.8, "volume_Å3_per_atom": 23.36, "magnetic_order": "none", "dimensions_of_bonding": 3, "is_polar": true, "nearest_neighbours_Å": {"La–Ru": 2.38, "Mg–Cu": 2.73, "La–Cu": 2.93}, "neighbours": {"La1": "3 Ru (1 at 2.38 and 2 at 3.55 Å) and 10 Mg (4 at 3.44, 2 at 3.45 and 4 at 3.52 Å)", "La2": "3 Cu (1 at 2.93 and 2 at 3.15 Å) and 10 Mg (2 at 3.33, 4 at 3.49 and 4 at 3.54 Å)", "Mg1": "1 Cu at 2.73 Å, 2 Ru at 2.77 Å, 4 Mg (2 at 3.06, 1 at 3.17 and 1 at 3.34 Å) and 5 La (2 at 3.44, 1 at 3.45 and 2 at 3.49 Å)", "Mg2": "2 Cu at 2.86 Å, 1 Ru at 2.89 Å, 4 Mg (2 at 3.06, 1 at 3.22 and 1 at 3.34 Å) and 5 La (1 at 3.33, 2 at 3.52 and 2 at 3.54 Å)", "Ru": "3 La (1 at 2.38 and 2 at 3.55 Å) and 6 Mg (4 at 2.77 and 2 at 2.89 Å)", "Cu": "6 Mg (2 at 2.73 and 4 at 2.86 Å) and 3 La (1 at 2.93 and 2 at 3.15 Å)"}, "lowest_mixture_of_other_formulas": [{"formula": "LaMg2Cu", "space_group": "Cmcm", "share_of_atoms": 0.5, "formation_energy_eV_per_atom": -0.171, "structure_is_from": "OQMD"}, {"formula": "LaMg2Ru", "space_group": "Pnma", "share_of_atoms": 0.5, "formation_energy_eV_per_atom": -0.213, "structure_is_by_analogy": true}], "energy_above_that_mixture_meV_per_atom": 4}, "notes_on_the_results": {"notes": ["DFT reaches this structure both by itself and after a learned potential has taken the relaxation's first steps. No distortion of lower symmetry was looked for, except any that an order of spins or orbitals brings, so the crystal may be unstable against one.", "The crystal's relaxation moved far from the starting structure.", "The formation energy is relative to double hcp La, hcp Mg, hcp Ru and fcc Cu.", "No lower state came from starting with parallel or opposed spins."]}, "run_times": {"relaxation_and_ground_state": ["The learned potential PET-MAD, first guess at the structure, which DFT may not use (8 atoms): 11 s on 4 vCPUs (AMD EPYC).", "r²SCAN single point, 8 runs (8 atoms): from 17 s (240 k-points, light settings) to 35 s (240 k-points, spin-polarised, light settings) on 4 vCPUs (AMD EPYC), summing to 3.5 min.", "r²SCAN single point, 4 runs (16 atoms, 128 k-points, spin-polarised, light settings): 17 to 31 s each on 16 vCPUs (AMD EPYC), summing to 96 s.", "r²SCAN relaxation (8 atoms, 240 k-points, 6 steps): 18 s on 16 vCPUs (AMD EPYC).", "r²SCAN relaxation (8 atoms, 80 k-points, 10 steps): 35 s on 4 vCPUs (AMD EPYC).", "r²SCAN single point with band energies (8 atoms, 240 k-points, bands at 222 k-points): 17 s on 16 vCPUs (AMD EPYC).", "Together these used 52 vCPU-minutes."]}}